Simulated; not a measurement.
{"formula": "KAg2(SeO3)2", "space_group": "P-1", "property": "relaxed structure and formation energy", "method": {"name": "r²SCAN", "program": "dft", "known_error": "On oxides and halides in our tests, it missed measured formation enthalpies by 0.07 eV per atom and volumes by 1% on average. Its competing phases and elements may have used any of our builds. Put on one zero, their energies agreed within 0.13 meV per atom in nine of ten, but about one magnetic run in fifty ended in another state."}, "notes": ["The hull is built from a list of measured and predicted phases of these elements, in the same method. Most of those were relaxed by a learned potential and then loosely by DFT, which in a few left the potential's cell as it was.", "In our tests the cohesive energies of 22 transition metals missed by 0.4 eV per atom on average, and a compound carries its elements' errors in proportion.", "A label such as O1 counts that element's sites, in the structure's order.", "The formation energy is relative to bcc K, fcc Ag, trigonal Se and O₂ molecules.", "Our list of phases has no other structure of this formula, so none was compared.", "Its gap is called direct or indirect in the zone of the magnetic cell, which is twice as large as the crystal's primitive cell and folds its bands.", "r²SCAN can choose the wrong magnetic order, or give one to a crystal that really has none."], "caution": "Some of these results are doubtful; see the notes after them.", "structure": {"cell": {"a": 5.215, "b": 6.126, "c": 6.568, "alpha": 69.05, "beta": 69.41, "gamma": 67.46}, "sites": [["K", "1a", 0, 0, 0], ["Ag", "2i", 0.4604, 0.3, 0.7654], ["Se", "2i", 0.2337, 0.2668, 0.3608], ["O", "2i", 0.0776, 0.5525, 0.2307], ["O", "2i", 0.3957, 0.1274, 0.1397], ["O", "2i", 0.4716, 0.699, 0.6039]], "relaxed_in": "r²SCAN", "before_relaxation": {"source": "a calculated one from the Alexandria database", "space_group": "P-1", "cell": {"a": 5.698, "b": 6.309, "c": 6.713, "alpha": 68.45, "beta": 68.96, "gamma": 63.95}, "sites": [["K", "1a", 0, 0, 0], ["Ag", "2i", 0.4538, 0.2936, 0.7691], ["Se", "2i", 0.2551, 0.2775, 0.3545], ["O", "2i", 0.0701, 0.556, 0.2275], ["O", "2i", 0.4335, 0.1303, 0.1362], ["O", "2i", 0.4884, 0.6681, 0.6056]]}}, "values": {"formation_energy_eV_per_atom": -0.831, "energy_above_hull_meV_per_atom": 64, "cohesive_energy_eV_per_atom": 3.44, "band_gap_eV": 0.34, "gap_is_direct": false, "least_direct_gap_eV": 0.36, "density_g_per_cm3": 4.82, "volume_Å3_per_atom": 15.94, "magnetic_order": "antiferromagnetic", "kind_of_order_is_decided_in_this_method": true, "net_moment_μB_per_formula_unit": 0.0, "dimensions_of_bonding": 3, "is_polar": false, "nearest_neighbours_Å": {"Se–O": 1.67, "Ag–O": 2.26, "K–O": 2.57}, "neighbours": {"K": "8 O (6 at 2.57 to 2.96 and 2 at 3.42 Å) and 4 Ag (2 at 3.20 and 2 at 3.28 Å)", "Ag": "6 O at 2.26 to 2.89 Å", "Se": "3 O (1 at 1.67, 1 at 1.73 and 1 at 1.74 Å) [SeO₃ trigonal pyramid]", "O1": "1 Se at 1.67 Å, 1 K at 2.57 Å and 2 Ag at 2.59 and 2.89 Å", "O2": "1 Se at 1.74 Å, 2 Ag at 2.26 and 2.34 Å and 2 K at 2.82 and 2.96 Å", "O3": "1 Se at 1.73 Å, 2 Ag at 2.31 and 2.32 Å and 1 K at 3.42 Å"}, "shortest_distances_of_other_pairs_Å": {"Ag–Ag": 3.46}, "lowest_mixture_of_other_formulas": [{"formula": "Ag2SeO3", "space_group": "P2_1/c", "share_of_atoms": 0.545, "formation_energy_eV_per_atom": -0.561, "structure_is_from": "the Materials Project"}, {"formula": "K2SeO4", "space_group": "Pnma", "share_of_atoms": 0.318, "formation_energy_eV_per_atom": -1.55, "structure_is_from": "the Materials Project"}, {"formula": "SeO2", "space_group": "P4_2/mbc", "share_of_atoms": 0.136, "formation_energy_eV_per_atom": -0.705, "structure_is_from": "the Materials Project"}], "energy_above_that_mixture_meV_per_atom": 64}, "notes_on_the_results": {"notes": ["DFT reaches this structure both by itself and after a learned potential has taken the relaxation's first steps. No distortion of lower symmetry was looked for, except any that an order of spins or orbitals brings, so the crystal may be unstable against one.", "Through its 6 O, Ag shares edges with 2 Ag and 1 Se, and corners with 2 Ag (Ag–O–Ag 144°) and 4 Se. Through its 3 O, Se shares an edge with 1 Ag, and corners with 4 Ag. That count leaves out K.", "In r²SCAN, a gap as narrow as this crystal's is often half the real one, or less."]}, "run_times": {"relaxation_and_ground_state": ["The learned potential PET-MAD, first guess at the structure, which DFT may not use (11 atoms): 9 s on 4 vCPUs (AMD EPYC).", "r²SCAN single point, 7 runs (11 atoms): from 9 s (80 k-points, light settings) to 44 s (80 k-points, spin-polarised, light settings) on 4 vCPUs (Intel Xeon), summing to 2.4 min.", "r²SCAN single point, 25 runs (spin-polarised): from 5 s (22 atoms, 40 k-points, light settings) to 22 s (11 atoms, 288 k-points) on 16 vCPUs, summing to 4.3 min.", "r²SCAN relaxation, 5 runs (spin-polarised): from 4 s (11 atoms, 60 k-points, 2 steps) to 25 s (11 atoms, 120 k-points, 8 steps) on 16 vCPUs, summing to 68 s.", "r²SCAN single point with band energies, 2 runs (22 atoms, 126 k-points, spin-polarised): 37 s (bands at 51 k-points) and 56 s (bands at 210 k-points) on 16 vCPUs (Intel Xeon).", "Together these used 2.0 vCPU-hours."]}}